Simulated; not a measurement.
{"material": "amorphous Hf₃₉Zr₂₇La₂₆Al₈ oxynitride with 42% N", "family": "amorphous high-κ oxides", "design": {"base": "Hf", "second": "Al", "second_percent": 8, "third": "La", "third_percent": 26, "fourth": "Zr", "fourth_percent": 27, "nitrogen": 42}, "nominal_atomic_percent": {"Al": 3.18, "Hf": 15.52, "La": 10.35, "N": 25.28, "O": 34.91, "Zr": 10.75}, "method": "One cell of this glass, which learned potentials quenched from the melt and DFT then relaxed. One cell's values scatter about the glass's. Springs kept the hot anions from pairing. So fast a quench leaves more disorder than a real glass has, and the composition may really crystallise or unmix. VASP then calculated the cells in r²SCAN+rVV10 at one k-point, without spin. A cell counts as relaxed if no force is over 0.15 eV/Å. A learned potential proposes how the ions follow a strain or a field, and directions in which it slides are pinned. That can leave one cell's modulus a fifth too high. The moduli are Voigt's averages, an upper bound. Neighbours are counted within 1.32 times the cation's usual distance to its three nearest anions, and their means are over the cations. The mean bond length averages each kind of bond's median. The formation energy is from the elements' crystals and molecules, whose runs had their own cutoff and k-meshes, with no correction. The electrons' responses are plain r²SCAN's. The spectrum is of independent electrons on a finer mesh, with the empty bands raised by HSE06's shift. Tauc's line is fitted where α is 30,000 to 200,000 per cm, and no gap is given where it ends well below the cells' lowest transitions. The index is at 633 nm, from ε∞ in a finite field, with that spectrum's dispersion.", "check_against_measurements": {"summary": "Against measurements on dense films and bulk glasses of oxides and oxynitrides, this method's mean error, and its root-mean-square error in a change, were: density 1% low and 5% (45 cases); Young's modulus 18% low and 21% (29 cases); index 1% high and 3% (34 cases); dielectric constant κ 3% low and 37% (76 cases); Tauc gap 13% low and 23% (31 cases, and 1 with no value). Over amorphous materials of all sorts, they were 1% high and 2% for 50 bond lengths, and 1% high and 13% for 53 coordination numbers. No formation energy or thermal conductivity was compared.", "properties": {"density": {"bar": "met", "least_change_taken_as_resolved": "12%"}, "Young's modulus": {"bar": "missed, with an error in a change of 21% (23% among films), against a bar of 11% and 64% for predicting no change", "least_change_taken_as_resolved": "26%"}, "refractive index": {"bar": "missed, with an error in a change of 4.1% among films, against a bar of 3.5% and 19% for predicting no change", "least_change_taken_as_resolved": "7%"}, "dielectric constant κ": {"bar": "missed, with an error in a change of 37% (45% among films), against a bar of 15% and 90% for predicting no change", "least_change_taken_as_resolved": "57%"}, "Tauc gap": {"bar": "missed, with an error in a change of 23%, against a bar of 9% and 39% for predicting no change", "least_change_taken_as_resolved": "26%"}, "mean bond length": {"bar": "missed, with an error in a change of 2.7% among films, against a bar of 2% and 22% for predicting no change", "least_change_taken_as_resolved": "4%"}, "mean coordination number": {"bar": "missed, with an error in a change of 13% (15% among films), against a bar of 10% and 69% for predicting no change", "least_change_taken_as_resolved": "17%"}}}, "atoms_in_the_cell": {"Al": 3, "Hf": 16, "La": 11, "N": 26, "O": 36, "Zr": 11}, "density_g_per_cm3": 7.056, "youngs_modulus_gpa": 105.573, "mean_coordination": 5.512, "mean_bond_length_angstrom": 2.213, "formation_energy_ev_per_atom": -2.773, "bulk_modulus_gpa": 96.363, "shear_modulus_gpa": 40.069, "failures": [], "structure_from_the_learned_potential": {"cubic_cell_side_angstrom": 11.479, "positions_angstrom": {"Al": [[9.817, 2.259, 2.908], [0.006, 1.289, 5.41], [5.29, 10.765, 0.276]], "Hf": [[8.714, 0.203, 5.001], [6.16, 5.36, 11.061], [0.47, 3.436, 9.358], [9.067, 8.128, 3.466], [0.668, 6.534, 6.932], [3.04, 3.029, 6.271], [8.97, 2.64, 7.601], [5.484, 8.244, 1.839], [2.532, 9.831, 1.753], [6.734, 11.071, 2.6], [6.19, 7.859, 8.565], [0.907, 0.695, 8.165], [10.913, 9.365, 6.649], [8.139, 8.725, 11.333], [9.312, 5.041, 5.072], [6.751, 4.988, 7.168]], "La": [[9.432, 5.961, 9.062], [3.423, 1.764, 10.085], [6.241, 2.545, 4.864], [2.739, 8.986, 8.141], [4.101, 6.218, 5.304], [11.335, 8.98, 10.399], [6.168, 9.177, 5.248], [2.858, 5.86, 9.565], [10.7, 10.712, 2.061], [3.363, 5.001, 1.905], [10.501, 5.827, 1.372]], "N": [[1.189, 8.421, 5.939], [8.184, 1.886, 5.95], [9.056, 10.32, 6.49], [4.82, 6.467, 2.919], [10.766, 8.119, 2.313], [6.062, 10.158, 7.55], [9.879, 3.404, 9.754], [5.311, 0.756, 1.639], [5.545, 3.258, 10.931], [7.059, 7.877, 3.37], [7.89, 8.828, 9.346], [4.055, 1.445, 5.524], [2.409, 11.325, 3.195], [8.447, 0.966, 8.959], [4.123, 9.384, 0.639], [0.335, 1.327, 10.031], [2.213, 8.586, 3.359], [6.816, 9.892, 0.926], [10.441, 0.832, 3.994], [9.091, 6.019, 3.21], [7.079, 4.921, 4.954], [6.812, 5.937, 9.144], [1.487, 3.899, 11.074], [8.882, 4.801, 7.092], [2.039, 2.636, 8.098], [11.471, 5.661, 5.249]], "O": [[4.295, 5.83, 11.39], [1.262, 2.494, 5.219], [10.127, 3.404, 4.409], [8.64, 10.266, 3.28], [0.965, 10.027, 0.6], [2.066, 3.012, 2.529], [10.424, 1.451, 1.142], [6.761, 7.196, 0.461], [7.785, 1.769, 11.446], [2.574, 1.246, 0.759], [2.878, 11.384, 8.298], [7.973, 1.905, 2.799], [4.799, 4.249, 6.559], [3.86, 9.826, 6.0], [10.181, 8.179, 5.069], [9.667, 7.237, 11.109], [1.607, 7.675, 9.66], [2.664, 6.421, 7.24], [11.034, 3.552, 2.189], [0.33, 10.169, 8.386], [4.945, 3.187, 2.739], [9.589, 10.17, 11.469], [4.365, 7.799, 9.181], [7.063, 3.266, 8.221], [10.662, 7.706, 7.82], [5.256, 9.811, 3.214], [4.976, 1.732, 8.262], [0.762, 11.204, 5.986], [6.038, 7.072, 6.707], [0.377, 5.295, 8.537], [1.097, 5.786, 2.718], [6.674, 0.003, 4.652], [5.371, 0.261, 10.313], [7.105, 4.632, 1.31], [2.722, 4.514, 4.779], [10.903, 1.718, 7.115]], "Zr": [[0.555, 7.484, 3.885], [6.576, 1.883, 9.665], [7.933, 10.558, 8.191], [6.444, 2.618, 1.273], [0.725, 4.096, 4.002], [9.669, 1.538, 10.584], [3.517, 1.452, 2.612], [4.569, 0.186, 7.103], [0.88, 2.434, 0.881], [6.929, 5.821, 3.098], [2.252, 10.074, 4.853]]}}, "structure_relaxed_by_dft": {"cubic_cell_side_angstrom": 11.468, "positions_angstrom": {"Al": [[9.808, 2.262, 2.903], [0.009, 1.285, 5.407], [5.292, 10.776, 0.295]], "Hf": [[8.713, 0.197, 5.009], [6.154, 5.36, 11.049], [0.48, 3.425, 9.34], [9.06, 8.14, 3.471], [0.666, 6.521, 6.922], [3.042, 3.03, 6.253], [8.962, 2.632, 7.587], [5.46, 8.227, 1.826], [2.524, 9.875, 1.734], [6.709, 11.046, 2.629], [6.182, 7.858, 8.566], [0.915, 0.689, 8.152], [10.902, 9.351, 6.647], [8.128, 8.729, 11.329], [9.312, 5.041, 5.077], [6.742, 4.985, 7.17]], "La": [[9.445, 5.94, 9.067], [3.424, 1.748, 10.081], [6.223, 2.552, 4.865], [2.733, 8.963, 8.138], [4.102, 6.218, 5.304], [11.313, 8.972, 10.382], [6.166, 9.147, 5.254], [2.851, 5.828, 9.567], [10.694, 10.713, 2.048], [3.374, 4.978, 1.911], [10.465, 5.812, 1.369]], "N": [[1.192, 8.4, 5.932], [8.181, 1.898, 5.93], [9.029, 10.283, 6.481], [4.806, 6.474, 2.934], [10.733, 8.116, 2.291], [6.037, 10.118, 7.55], [9.877, 3.406, 9.734], [5.307, 0.767, 1.677], [5.529, 3.272, 10.917], [7.051, 7.876, 3.334], [7.885, 8.832, 9.344], [4.016, 1.431, 5.433], [2.348, 11.341, 3.193], [8.436, 0.972, 8.948], [4.124, 9.393, 0.64], [0.35, 1.322, 10.022], [2.17, 8.613, 3.322], [6.815, 9.899, 0.938], [10.436, 0.834, 3.987], [9.086, 6.012, 3.218], [7.056, 4.935, 4.965], [6.812, 5.935, 9.133], [1.526, 3.875, 11.054], [8.87, 4.799, 7.097], [2.046, 2.623, 8.081], [11.467, 5.647, 5.229]], "O": [[4.286, 5.84, 11.388], [1.253, 2.497, 5.223], [10.132, 3.414, 4.397], [8.627, 10.258, 3.297], [0.953, 10.06, 0.582], [2.077, 3.005, 2.531], [10.413, 1.451, 1.145], [6.741, 7.204, 0.443], [7.776, 1.774, 11.436], [2.608, 1.243, 0.776], [2.881, 11.364, 8.257], [7.963, 1.94, 2.795], [4.795, 4.223, 6.559], [3.86, 9.759, 5.979], [10.171, 8.15, 5.074], [9.643, 7.228, 11.1], [1.602, 7.657, 9.695], [2.657, 6.416, 7.245], [11.034, 3.544, 2.179], [0.323, 10.158, 8.384], [4.967, 3.209, 2.76], [9.574, 10.179, 11.454], [4.358, 7.774, 9.168], [7.052, 3.254, 8.189], [10.666, 7.697, 7.825], [5.229, 9.791, 3.223], [5.007, 1.687, 8.212], [0.739, 11.179, 5.977], [6.038, 7.07, 6.711], [0.384, 5.282, 8.533], [1.107, 5.783, 2.694], [6.67, 11.467, 4.681], [5.367, 0.283, 10.32], [7.112, 4.639, 1.293], [2.729, 4.514, 4.765], [10.883, 1.71, 7.104]], "Zr": [[0.559, 7.461, 3.846], [6.571, 1.894, 9.653], [7.916, 10.55, 8.185], [6.448, 2.613, 1.279], [0.729, 4.076, 3.987], [9.666, 1.528, 10.575], [3.521, 1.457, 2.698], [4.568, 0.166, 7.05], [0.903, 2.409, 0.868], [6.928, 5.813, 3.106], [2.241, 10.075, 4.843]]}}, "run_times": ["melt and quench on the learned potential PET-MAD-S 1.6 (with VASP's single points, to correct its pressure), 6 runs (98 to 103 atoms): 4,350 to 6,603 s each on 4 vCPUs (Intel Xeon).", "r²SCAN+rVV10 relaxation in VASP, 6 runs (98 to 103 atoms): 474 to 2,722 s each on 16 vCPUs (AMD EPYC, Intel Xeon).", "r²SCAN response to a field in VASP, 4 runs (98 to 103 atoms): 1,907 to 5,907 s each on 16 vCPUs (AMD EPYC, Intel Xeon).", "r²SCAN+rVV10 force constants in VASP, 4 runs (98 to 103 atoms): 946 to 1,262 s each on 16 vCPUs (AMD EPYC).", "r²SCAN+rVV10 elastic constants in VASP, 6 runs (98 to 103 atoms): 1,234 to 2,024 s each on 16 vCPUs (AMD EPYC, Intel Xeon).", "HSE06 levels in VASP, 4 runs (98 to 103 atoms): 309 to 565 s each on 16 vCPUs (AMD EPYC, Intel Xeon).", "r²SCAN optical spectrum in VASP, 4 runs (98 to 103 atoms): 850 to 1,733 s each on 16 vCPUs (AMD EPYC)."]}